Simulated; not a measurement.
{"formula": "LaY7", "space_group": "Fm-3m", "property": "relaxed structure and formation energy", "method": {"name": "r²SCAN", "program": "dft", "known_error": "On alloys and other crystals with few anions or none in our tests, it missed measured formation enthalpies by 0.05 eV per atom and volumes by 1.5% on average. Its competing phases and elements may have used any of our builds. Put on one zero, their energies agreed within 0.13 meV per atom in nine of ten, but about one magnetic run in fifty ended in another state."}, "notes": ["A learned potential took the relaxation's first steps, and DFT finished it. No distortion of lower symmetry was looked for, except any that an order of spins or orbitals brings, so the crystal may be unstable against one.", "The hull is built from a list of measured and predicted phases of these elements, in the same method. Most of those were relaxed by a learned potential and then loosely by DFT, which in a few left the potential's cell as it was.", "In our tests the cohesive energies of 22 transition metals missed by 0.4 eV per atom on average, and a compound carries its elements' errors in proportion.", "The states at the Fermi level are averaged over about 0.1 eV.", "A label such as Y1 counts that element's sites, in the structure's order.", "The formation energy is relative to double hcp La and hcp Y (ferromagnetic in r²SCAN, unlike the real metal; the moments lower that metal by about 40 meV per Y atom).", "Our list of phases has no other structure of this formula, so none was compared."], "caution": "Some of these results are doubtful; see the notes after them.", "structure": {"cell": {"a": 10.29}, "sites": [["La", "4a", 0, 0, 0], ["Y", "4b", 0.5, 0.5, 0.5], ["Y", "24d", 0, 0.25, 0.25]], "relaxed_in": "r²SCAN", "before_relaxation": {"source": "a calculated one from the Alexandria database", "space_group": "Fm-3m", "cell": {"a": 10.152}, "sites": [["La", "4a", 0, 0, 0], ["Y", "4b", 0.5, 0.5, 0.5], ["Y", "24d", 0, 0.25, 0.25]]}}, "values": {"formation_energy_eV_per_atom": 0.07, "energy_above_hull_meV_per_atom": 70, "cohesive_energy_eV_per_atom": 4.03, "band_gap_eV": 0.0, "states_at_fermi_level_per_eV_per_atom": 1.35, "unenhanced_sommerfeld_coefficient_mJ_per_K2_per_mol_of_atoms": 3.18, "density_g_per_cm3": 4.64, "volume_Å3_per_atom": 34.04, "magnetic_order": "antiferromagnetic", "kind_of_order_is_decided_in_this_method": true, "net_moment_μB_per_formula_unit": 0.0, "dimensions_of_bonding": 3, "is_polar": false, "nearest_neighbours_Å": {"La–Y": 3.64, "Y–Y": 3.64}, "neighbours": {"La": "12 Y at 3.64 Å [cuboctahedron]", "Y1": "12 Y at 3.64 Å [cuboctahedron]", "Y2": "2 La at 3.64 Å and 10 Y at 3.64 Å [cuboctahedron]"}, "lowest_mixture_of_other_formulas": [{"formula": "Y", "share_of_atoms": 0.875}, {"formula": "La", "share_of_atoms": 0.125}], "energy_above_that_mixture_meV_per_atom": 70}, "notes_on_the_results": {"notes": ["The relaxed crystal is itself among the listed phases, one from Alexandria.", "Only some starts reach its moments, and DFT often gives such a metal moments that the real one lacks, so this one's may not be real.", "In its magnetic order, a distortion strains the crystal by up to 0.8%, which is averaged out in the structure that is given."]}, "run_times": {"relaxation_and_ground_state": ["The learned potential PET-MAD, first guess at the structure, which DFT may not use (8 atoms): 12 s on 4 vCPUs (Intel Xeon).", "r²SCAN single point, 22 runs: from 6 s (8 atoms, 128 k-points, light settings) to 2.5 min (16 atoms, 64 k-points, spin-polarised, light settings) on 4 vCPUs (AMD EPYC), summing to 10 min.", "r²SCAN single point, 2 runs (16 atoms, spin-polarised): 55 s (245 k-points) and 71 s (64 k-points, light settings) on 16 vCPUs (AMD EPYC).", "r²SCAN relaxation, 2 runs (8 atoms, 5×5×5 k-mesh, 4 steps): 10 to 11 s each on 4 vCPUs (AMD EPYC).", "r²SCAN relaxation (16 atoms, 72 k-points, spin-polarised, 4 steps): 63 s on 16 vCPUs (AMD EPYC).", "r²SCAN relaxation (16 atoms, 72 k-points, spin-polarised, 5 steps): 21 min on 16 vCPUs (AMD EPYC).", "r²SCAN single point, 2 runs (16 atoms, 245 k-points, spin-polarised): 8.6 to 16 min each on 16 vCPUs (AMD EPYC).", "r²SCAN single point with band energies (16 atoms, 245 k-points, bands at 66 k-points, spin-polarised): 91 s on 16 vCPUs (AMD EPYC).", "Together these used 14 vCPU-hours."]}}